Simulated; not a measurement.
{"formula": "Sr2Cu2Ga3", "space_group": "C2/m", "property": "orbital make-up of the electronic states", "method": {"name": "r²SCAN, with Löwdin's projections of the states", "program": "our DFT code", "known_error": "In our tests on 61 crystals, our DFT code and VASP agreed within 0.05 eV on a centre and 1 point on a share nine times in ten, but another choice of orbitals often changes a share by 10 to 60% of itself, and typically moves a centre by 0.1 eV, or by 0.3 for an early metal's d and 0.7 for a metal's p."}, "notes": ["Our DFT code projects the states on free atoms' orbitals, made orthogonal by Löwdin's method, and our own script averages over energy, so counts and shares are approximate.", "A shell's centre is the mean energy of the middle 80% of its filled states, over all its element's atoms, and its marks are the means around their 10% and 90% points. Its count includes its share of the bonds, so a formally empty shell has one too.", "Energies are from the Fermi level, and states are counted down to −12 eV, or −17 for Ga 4s and Ga 4p. A shell may have gaps between its marks, so its centre is a mean and needn't be a level. Weight in a distant band can pull a mark far out, and the centre too.", "Densities of states are of both spins, and are converged to about 5%, except beside narrow peaks and in dips. Those at the Fermi level are averaged over about 0.1 eV, so beside a steep edge they take in its tail.", "The rest of the states lies in shells that aren't named, such as most elements' outer s, or in no orbital, as between the atoms. Most metals' empty p shells aren't projected on, so their neighbours' counts and shares take in part of that weight.", "The empty d shell of Sr is projected on for the shares, and not for the counts.", "The d shell of Sr is wide enough to take in part of the neighbours' states, so its weight at the Fermi level can be too high."], "structure": {"cell": {"a": 11.331, "b": 4.134, "c": 7.559, "beta": 123.68}, "sites": [["Sr", "4i", 0.3671, 0, 0.2408], ["Cu", "4i", 0.3766, 0, 0.8036], ["Ga", "2a", 0, 0, 0], ["Ga", "4i", 0.1533, 0, 0.4378]], "relaxed_in": "r²SCAN", "starting_structure": "a calculated one from the Alexandria database"}, "values": {"filled_shells": {"Cu 3d": {"electrons_per_atom": 9.7, "centre_eV": -3.47, "lower_mark_eV": -4.1, "upper_mark_eV": -2.8}, "Ga 4s": {"electrons_per_atom": 1.3, "centre_eV": -6.39, "lower_mark_eV": -9.2, "upper_mark_eV": -1.9}, "Ga 4p": {"electrons_per_atom": 2.7, "centre_eV": -2.75, "lower_mark_eV": -6.8, "upper_mark_eV": -0.5}}, "states_at_the_fermi_level_per_eV_per_atom": 0.38, "mean_states_per_eV_per_atom_in_ranges_from_the_fermi_level": {"−1.5 to 0 eV": 0.42, "−0.3 to 0 eV": 0.35, "0 to 0.3 eV": 0.4, "0 to 1.5 eV": 0.47}, "shares_at_the_fermi_level_percent": {"Ga 4p": 43, "Sr 4d": 34, "Cu 3d": 8, "Ga 4s": 5, "the rest": 10}, "states_at_the_fermi_level_per_eV_per_atom_of_its_element": {"Sr 4d": 0.45, "Cu 3d": 0.11, "Ga 4s": 0.042, "Ga 4p": 0.37}}, "ground_state": {"method": "r²SCAN", "program": "our DFT code", "energy_above_hull_meV_per_atom": 97, "magnetic_order": "none"}, "notes_on_the_results": {"notes": ["Within 1.5 eV of the Fermi level the density of states, per eV and atom and averaged over about 0.1 eV, is highest (0.54) at −1.15 eV. Within 1.5 eV of the Fermi level it is lowest (0.35) at −0.15 eV."]}, "run_times": {"this_property": ["Our DFT code, r²SCAN single point with density of states, 2 runs (7 atoms, 10×10×10 k-mesh, 18×18×18 k-mesh for the density of states): 55 to 77 s each on 16 vCPUs (AMD EPYC).", "Of these, the runs added for the analysis of the shells (methods run: r²SCAN) used 21 vCPU-minutes.", "Of these, the runs added for the analysis of the Fermi level (methods run: r²SCAN) used 15 vCPU-minutes.", "A calculation may also rest on runs that weren't added for it."]}}